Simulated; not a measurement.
{"formula": "Co3Fe4(PO4)6", "space_group": "P-1", "property": "orbital make-up of the electronic states", "method": {"name": "r²SCAN+U (U = 2.3 eV on Co and 2.5 eV on Fe), with Löwdin's projections of the states", "program": "our DFT code", "known_error": "In our tests on eleven compounds of Cr to Ni, VASP's U, which acts on other orbitals than our DFT code's, gave the d states 1 to 9 points more of the valence edge, in one made the lowest empty state another band's, and moved the d states' centre up by up to 0.4 eV and the anion's p down by up to 0.6 in the five where those were compared, while another choice of orbitals often changes a share by 10 to 60% of itself."}, "notes": ["Our DFT code projects the states on free atoms' orbitals, made orthogonal by Löwdin's method, and our own script averages over energy, so counts and shares are approximate.", "A shell's centre is the mean energy of the middle 80% of its filled states, over all its element's atoms, and its marks are the means around their 10% and 90% points. Its count includes its share of the bonds, so a formally empty shell has one too.", "What a shell has below the lowest energy that is counted, as in the 2s bands of N, O and F, is left out, so its count can be short.", "Energies are from the valence-band top, and states are counted down to −12 eV. A shell may have gaps between its marks, so its centre is a mean and needn't be a level. Weight in a distant band can pull a mark far out, and the centre too.", "The U lowers the filled states of the shell that it acts on and raises the empty ones, so these figures depend on its size.", "The shares of the highest filled and the lowest empty state are means over any states that are degenerate with them. Those within 0.3 eV can differ, since a flatter band nearby can outweigh that state.", "The rest of the states lies in shells that aren't named, such as most elements' outer s, or in no orbital, as between the atoms. Most metals' empty p shells aren't projected on, so their neighbours' counts and shares take in part of that weight.", "The remaining notes are on the crystal's structure and ground state.", "In our tests on oxides, the gap in r²SCAN with a U missed measured ones by 0.5 eV on average, and was about as often too wide as too narrow.", "r²SCAN+U can choose the wrong magnetic order, or give one to a crystal that really has none."], "caution": "The crystal's structure or ground state is in some doubt; see the notes after the results.", "values": {"filled_shells": {"Co 3d": {"electrons_per_atom": 7.2, "centre_eV": -2.38, "lower_mark_eV": -5.3, "upper_mark_eV": -0.3}, "Fe 3d": {"electrons_per_atom": 5.6, "centre_eV": -6.32, "lower_mark_eV": -8.2, "upper_mark_eV": -2.4}, "P 3p": {"electrons_per_atom": 1.0, "centre_eV": -5.76, "lower_mark_eV": -7.6, "upper_mark_eV": -2.7}, "O 2p": {"electrons_per_atom": 5.1, "centre_eV": -3.58, "lower_mark_eV": -7.4, "upper_mark_eV": -1.0}}, "shares_within_0.3_eV_of_the_valence_band_top_percent": {"Co 3d": 62, "O 2p": 35, "Fe 3d": 1, "the rest": 1}, "shares_within_0.3_eV_of_the_conduction_band_bottom_percent": {"Fe 3d": 89, "O 2p": 8, "P 3p": 1, "the rest": 1}, "shares_of_the_highest_filled_state_percent": {"Co 3d": 64, "O 2p": 33, "Fe 3d": 1, "P 3p": 1, "the rest": 1}, "shares_of_the_lowest_empty_state_percent": {"Fe 3d": 89, "O 2p": 8, "P 3p": 1, "the rest": 2}}, "structure": {"cell": {"a": 6.354, "b": 7.927, "c": 9.314, "alpha": 104.48, "beta": 108.65, "gamma": 101.6}, "sites": [["Co", "1a", 0, 0, 0], ["Co", "2i", 0.2931, 0.8099, 0.2895], ["Fe", "2i", 0.0469, 0.7243, 0.5281], ["Fe", "2i", 0.3827, 0.4515, 0.1144], ["P", "2i", 0.0899, 0.5919, 0.8317], ["P", "2i", 0.2264, 0.1483, 0.7709], ["P", "2i", 0.3927, 0.2253, 0.3681], ["O", "2i", 0.0157, 0.1892, 0.6614], ["O", "2i", 0.0616, 0.5479, 0.6526], ["O", "2i", 0.1095, 0.7847, 0.9152], ["O", "2i", 0.1246, 0.5391, 0.1629], ["O", "2i", 0.2108, 0.9498, 0.7078], ["O", "2i", 0.2267, 0.1979, 0.9438], ["O", "2i", 0.2483, 0.2737, 0.4648], ["O", "2i", 0.2657, 0.0355, 0.2349], ["O", "2i", 0.309, 0.538, 0.9148], ["O", "2i", 0.373, 0.7746, 0.51], ["O", "2i", 0.4475, 0.3657, 0.2888], ["O", "2i", 0.4555, 0.2671, 0.7751]], "relaxed_in": "r²SCAN+U (U = 2.3 eV on Co and 2.5 eV on Fe)", "starting_structure": "a measured one from the Crystallography Open Database"}, "ground_state": {"method": "r²SCAN+U", "program": "our DFT code", "energy_above_hull_meV_per_atom": 0, "magnetic_order": "antiferromagnetic"}, "notes_on_the_results": {"notes": ["The remaining notes are on the crystal's structure and ground state.", "The electrons with a U may settle in several states, and this is the lowest that a search found in this cell."]}, "run_times": {"this_property": ["Our DFT code, r²SCAN+U single point with density of states (74 atoms, 36 k-points, 294-point k-mesh for the density of states, spin-polarised): 11 min on 16 vCPUs (AMD EPYC)."]}}